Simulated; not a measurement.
{"formula": "FeCoAl2", "space_group": "I4/mmm", "property": "phonon-limited electrical resistivity", "method": {"name": "An attempt at harmonic phonons and their coupling to each spin's electrons by linear response in PBEsol, without spin–orbit coupling", "program": "dft", "known_error": "It leaves out magnons and disorder of the spins, and in our tests it gave 0.24 to 0.79 times the measured resistivities of seven magnets that are ordered at 300 K, and Fe's current a polarisation of 21%, against 77% measured in a film (arXiv:2412.20531)."}, "notes": ["It's in PBEsol since we don't run r²SCAN's linear response on magnets.", "The remaining notes are on the crystal's structure and ground state.", "r²SCAN puts the magnetic metals Cr, Fe and Co too low in energy beside many of their compounds, so one that has been made can seem unstable, most of all where that element is among its competing phases.", "r²SCAN can give a metal moments that are too large, or that the real one lacks, and can choose the wrong order."], "caution": "The crystal's structure or ground state is in some doubt; see the notes after the results.", "values": {"resistivity_300K_microohm_cm": null}, "structure": {"cell": {"a": 3.921, "c": 6.2}, "sites": [["Fe", "2a", 0, 0, 0], ["Co", "2b", 0, 0, 0.5], ["Al", "4d", 0, 0.5, 0.25]], "relaxed_in": "r²SCAN", "starting_structure": "a calculated one from the Open Quantum Materials Database"}, "ground_state": {"method": "r²SCAN", "program": "dft", "energy_above_hull_meV_per_atom": 25, "magnetic_order": "antiferromagnetic"}, "notes_on_the_results": {"notes": ["No value is given. PBEsol loses its moments, so the response would be of another state than the ground state's. Either state may be the real one.", "The remaining notes are on the crystal's structure and ground state.", "The crystal's relaxation began in space group Fm-3m with 4 atoms in the primitive cell, and didn't keep that symmetry.", "Another structure of this formula, one built by analogy with a form of CoNiAl₂, in space group P4/mmm, lies 10 meV per atom below the crystal.", "Against the structure on which the magnetic orders were first compared, the lowest one's relaxation strains the crystal by up to 8.7%."]}, "run_times": {"this_property": ["PBEsol single point, 3 runs (8 atoms): from 6 s (96 k-points, spin-polarised) to 10 s (864 k-points, spin-polarised) on 4 vCPUs (Intel Xeon), summing to 24 s.", "PBEsol relaxation, 2 runs (8 atoms): 9 s (392 k-points, 5 steps) and 29 s (384 k-points, spin-polarised, 12 steps) on 4 vCPUs (Intel Xeon).", "Together these used 4.1 vCPU-minutes."]}}